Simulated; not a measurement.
{"formula": "Zr3N4", "space_group": "I-43d", "property": "relaxed structure and ground state", "method": {"name": "HSEsol", "program": "dft", "in_general": "The crystal is relaxed with density functional theory in a plane-wave PAW code, using HSEsol, a hybrid of PBEsol with a quarter of exact exchange at short range, with spin. DFT starts from a learned potential's guess (PET-MAD or PET-OMat) where that lies near the starting structure, and from the starting structure too where the guess goes far. A few collinear magnetic orders are tried wherever a moment survives, and the relaxation keeps the starting symmetry unless such an order lowers it. All this is at 0 K, for perfectly ordered crystals, without zero-point energy, spin–orbit coupling, a Hubbard U or long-range dispersion forces. Here r²SCAN relaxes each crystal first and searches its magnetic orders. HSEsol then relaxes it again on a coarser k-mesh, and its energy is corrected to the usual mesh by the change that r²SCAN shows between the two. In HSE06, where we tested it, that leaves an error of about 2 meV per atom in an insulator, and up to 20 in a metal. Where both functionals give a crystal no moments and a gap of over 0.15 eV, and r²SCAN shows that the coarser mesh displaces its structure, that is corrected in the same way.", "caveats": ["HSEsol keeps HSE06's screening length, which HSE06's authors chose partly by its agreement with 13 solids' measured band gaps, and this crystal may have been among them."]}, "structure": {"cell": {"a": 6.686}, "sites": [["Zr", "12a", 0.375, 0, 0.25], ["N", "16c", 0.0687, 0.0687, 0.0687]], "relaxed_in": "HSEsol", "starting_structure": "a measured one from the Crystallography Open Database", "before_relaxation": {"space_group": "I-43d", "cell": {"a": 6.74}, "sites": [["Zr", "12a", 0.375, 0, 0.25], ["N", "16c", 0.063, 0.063, 0.063]]}}, "values": {"volume_Å3_per_atom": 10.67, "density_g_per_cm3": 7.33, "formation_energy_eV_per_atom": -1.773, "band_gap_eV": 1.54, "least_direct_gap_eV": 1.54, "magnetic_order": "none"}, "measured": ["Measured at an unlisted temperature: a = 6.740 Å (Zerr et al., Nature Materials, 2003; COD 1533301). That crystal was made under high pressure. The relaxed volume is 2.4% smaller. In the measured cell, the relaxed fractional coordinates put every atom within 0.07 Å of its measured place."], "notes_on_the_results": {"notes": ["Relaxed Zr₃N₄: space group I-43d, 14 atoms in the primitive cell, 10.67 Å³ per atom, 7.33 g/cm³", "Neighbours: Zr has 8 N (4 at 2.21 and 4 at 2.42 Å) and 12 Zr (8 at 3.13 and 4 at 3.74 Å). N has 6 Zr (3 at 2.21 and 3 at 2.42 Å).", "Formation energy: −1.773 eV per atom, from ω-Zr (space group P6/mmm; HSEsol puts this form 12 meV per atom lower than hcp Zr) and N₂ molecules.", "Magnetism: no moments.", "r²SCAN had relaxed the crystal to 11.11 Å³ per atom.", "Band gap (HSEsol): 1.54 eV, direct, at Γ. On this structure r²SCAN's gap is 1.04 eV, and direct."]}, "run_times": {"this_calculation": ["r²SCAN single point, 4 runs (14 atoms): from 4 s (32 k-points) to 7 s (256 k-points) on 4 vCPUs (AMD EPYC), summing to 21 s.", "r²SCAN relaxation (14 atoms, 4×4×4 k-mesh, 5 steps): 4 s on 4 vCPUs (AMD EPYC).", "HSEsol relaxation (14 atoms, 32 k-points, 6 steps): 1.8 min on 16 vCPUs (Intel Xeon).", "r²SCAN single point with band energies, 2 runs (14 atoms, 4×4×4 k-mesh): 4 s (bands at 2 k-points) and 8 s (bands at 32 k-points) on 4 vCPUs (AMD EPYC).", "HSEsol single point with band energies (14 atoms, 5×5×5 k-mesh, bands at 1 k-point): 38 s on 16 vCPUs (Intel Xeon).", "Together these used 41 vCPU-minutes."]}}